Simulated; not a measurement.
{"formula": "MgCo5MnO12", "space_group": "P1", "property": "magnetic ordering temperature, exchange couplings and magnons", "method": {"name": "r²SCAN+U+rVV10 (U = 2.3 eV on Co and 1.7 eV on Mn) fit to collinear orders' energies, with a classical Monte Carlo", "program": "The DFT code and UppASD 6.0.2", "known_error": "On oxides and fluorides with a U it was mostly too low, and came within a quarter of the measured ordering temperature for 7 of 9 in our first test but only 1 of 11 in a second, where it gave 0.1 to 2 times the measured one, and it was far too high for a ferromagnetic iodide."}, "notes": ["These values belong to the calculated collinear order, which may well not be the real one, and another order would have others.", "The couplings are from the energies of collinear orders, with the relaxed crystal held. 99 runs were made, in cells of up to 38 atoms. The k-meshes have 24 to 60 points.", "The model leaves out anisotropy, which can hold a collinear order against a small gain.", "The Curie–Weiss temperature is much rougher than an ordering temperature, and can have the wrong sign where couplings compete.", "A coupling's neighbours are the number of such pairs that an atom of its first site has, on average.", "With a U the couplings and magnons may still be too strong. Classical spins order too low, which can hide that in the temperature.", "An element's sites are numbered as they come in the structure.", "The remaining notes are on the crystal's structure and ground state.", "In our tests on oxides, the gap in r²SCAN with a U missed measured ones by 0.5 eV on average, and was about as often too wide as too narrow.", "r²SCAN+U+rVV10 can choose the wrong magnetic order, or give one to a crystal that really has none."], "caution": "Some of these results are doubtful; see the notes after them.", "values": {"neel_temperature_K": null, "mean_field_temperature_K": null, "curie_weiss_temperature_K": -27, "model_keeps_the_order": false, "magnon_bandwidth_meV": null, "mean_spins_with_what_they_induce_μB": {"Co1": 1.0, "Co2": 1.0, "Co5": 1.0, "Mn": 3.0}, "chief_couplings": [{"pair": "Co5–Mn", "distance_Å": 2.79, "neighbours": 1, "spins": "opposed", "J_meV": -5.6}, {"pair": "Co5–Mn", "distance_Å": 2.79, "neighbours": 1, "spins": "opposed", "J_meV": -2.6}, {"pair": "Co5–Mn", "distance_Å": 2.81, "neighbours": 1, "spins": "parallel", "J_meV": -1.8}, {"pair": "Co5–Mn", "distance_Å": 5.57, "neighbours": 1, "spins": "parallel", "J_meV": 0.8}, {"pair": "Co1–Co2", "distance_Å": 2.8, "neighbours": 1, "spins": "opposed", "J_meV": -8.7}, {"pair": "Co1–Co2", "distance_Å": 2.8, "neighbours": 1, "spins": "opposed", "J_meV": -8.6}, {"pair": "Co1–Co2", "distance_Å": 2.8, "neighbours": 1, "spins": "parallel", "J_meV": -6.8}, {"pair": "Co1–Co2", "distance_Å": 5.59, "neighbours": 1, "spins": "parallel", "J_meV": 4.2}, {"pair": "Co1–Mn", "distance_Å": 4.49, "neighbours": 1, "spins": "parallel", "J_meV": 0.2}, {"pair": "Co1–Mn", "distance_Å": 5.27, "neighbours": 1, "spins": "opposed", "J_meV": 0.05}, {"pair": "Co1–Mn", "distance_Å": 5.98, "neighbours": 1, "spins": "parallel", "J_meV": 0.08}, {"pair": "Co1–Co5", "distance_Å": 4.5, "neighbours": 1, "spins": "parallel", "J_meV": -0.22}, {"pair": "Co1–Co5", "distance_Å": 5.28, "neighbours": 1, "spins": "opposed", "J_meV": -0.05}, {"pair": "Co1–Co5", "distance_Å": 5.3, "neighbours": 1, "spins": "opposed", "J_meV": -0.07}, {"pair": "Co1–Co5", "distance_Å": 6.0, "neighbours": 1, "spins": "opposed", "J_meV": -0.03}, {"pair": "Co2–Mn", "distance_Å": 4.64, "neighbours": 1, "spins": "parallel", "J_meV": 0.11}, {"pair": "Co2–Mn", "distance_Å": 5.43, "neighbours": 1, "spins": "opposed", "J_meV": 0.15}, {"pair": "Co2–Mn", "distance_Å": 6.09, "neighbours": 1, "spins": "parallel", "J_meV": 0.1}, {"pair": "Co2–Mn", "distance_Å": 6.11, "neighbours": 1, "spins": "opposed", "J_meV": 0.1}, {"pair": "Co2–Co5", "distance_Å": 4.66, "neighbours": 1, "spins": "opposed", "J_meV": -0.35}, {"pair": "Co2–Co5", "distance_Å": 5.11, "neighbours": 1, "spins": "parallel", "J_meV": -0.05}, {"pair": "Co2–Co5", "distance_Å": 5.44, "neighbours": 1, "spins": "opposed", "J_meV": -0.03}, {"pair": "Co2–Co5", "distance_Å": 6.11, "neighbours": 1, "spins": "parallel", "J_meV": 0.05}, {"pair": "Co1–Co1", "distance_Å": 4.85, "neighbours": 4, "spins": "half opposed", "J_meV": -0.8}, {"pair": "Co1–Co1", "distance_Å": 4.85, "neighbours": 2, "spins": "opposed", "J_meV": -0.6}, {"pair": "Co2–Co2", "distance_Å": 4.85, "neighbours": 4, "spins": "half opposed", "J_meV": -1.2}, {"pair": "Co2–Co2", "distance_Å": 4.85, "neighbours": 2, "spins": "opposed", "J_meV": -1.0}, {"pair": "Co5–Co5", "distance_Å": 4.85, "neighbours": 2, "spins": "opposed", "J_meV": -1.2}, {"pair": "Co5–Co5", "distance_Å": 4.85, "neighbours": 4, "spins": "half opposed", "J_meV": -0.7}, {"pair": "Mn–Mn", "distance_Å": 4.85, "neighbours": 2, "spins": "parallel", "J_meV": 0.5}, {"pair": "Mn–Mn", "distance_Å": 4.85, "neighbours": 2, "spins": "opposed", "J_meV": 0.42}, {"pair": "Mn–Mn", "distance_Å": 4.85, "neighbours": 2, "spins": "opposed", "J_meV": 0.3}]}, "structure": {"cell": {"a": 4.849, "b": 4.844, "c": 9.372, "alpha": 84.97, "beta": 79.88, "gamma": 59.94}, "sites": [["Mg", "1a", -0.0035, -0.0007, 0.008], ["Co", "1a", 0.0934, 0.9984, 0.7277], ["Co", "1a", 0.4202, 0.332, 0.746], ["Co", "1a", 0.5801, 0.9959, 0.2693], ["Co", "1a", 0.7536, 0.6653, 0.7476], ["Co", "1a", 0.9135, 0.3313, 0.2721], ["Mn", "1a", 0.2481, 0.66, 0.2742], ["O", "1a", 0.0546, 0.3141, 0.8503], ["O", "1a", 0.1252, 0.6538, 0.6416], ["O", "1a", 0.2079, 0.3285, 0.3724], ["O", "1a", 0.2707, -0.001, 0.1594], ["O", "1a", 0.3667, 0.6806, 0.8509], ["O", "1a", 0.464, 1.0022, 0.6424], ["O", "1a", 0.5521, 0.6585, 0.3719], ["O", "1a", 0.6292, 0.3232, 0.1599], ["O", "1a", 0.7335, 1.0009, 0.8504], ["O", "1a", 0.7788, 0.3391, 0.6431], ["O", "1a", 0.8787, 0.0003, 0.3726], ["O", "1a", 0.9547, 0.6695, 0.1598]], "relaxed_in": "r²SCAN+U+rVV10 (U = 2.3 eV on Co and 1.7 eV on Mn)", "starting_structure": "a calculated one from the Materials Project"}, "ground_state": {"method": "r²SCAN+U+rVV10", "program": "dft", "energy_above_hull_meV_per_atom": 133, "magnetic_order": "antiferromagnetic", "kind_of_order_is_decided_in_this_method": false}, "notes_on_the_results": {"notes": ["They are fitted to E = −Σ J e·e over pairs of unit vectors, so a positive J favours parallel spins. There are 52 couplings, out to 6.6 Å, which take in those of longer bonds. Of the couplings, 17 are too small to tell from none, and taken as none. The fit has no separate term for 4 bonds within that reach, the shortest at 5.60 Å, so their couplings are either missing or taken in by others. The fit misses the energies by 0.03 meV per spin, where those energies span 15 meV per spin.", "All of one atom's couplings add up to: Co1 +16.1, Co2 +17.0, Co5 +10.1, Mn +7.13 meV. In such a sum each counts as positive where it favours this order. In the model, parallel spins lie 15 meV per spin above this order, with the structure held.", "Cooled in UppASD, the model ends in a spiral or canted state, 0.58 meV per spin below this order. That gain is 8.4% of the cooled state's energy. In that state the Co1–Co2 pairs at 2.80 Å that are parallel in this order have a mean cosine of −0.33, and the Co1–Co2 pairs at 2.80 Å that are opposed in this order have a mean cosine of −0.85.", "In a classical Monte Carlo (UppASD) the cooled state orders at 12 K, against 72 K in mean field. Since that state isn't the collinear order that was calculated, neither of its temperatures is given as a value. In one direction its order has next to no stiffness, since its layers or chains are hardly coupled or since couplings cancel, and a lone layer or chain of such spins never quite orders. So the Monte Carlo's figure is only an estimate: the temperature at which the order spreads across the finite sample that was simulated, or across one of its layers. Whether and where the real crystal orders would depend on its anisotropy and on quantum fluctuations, which are left out.", "With the same couplings, quantum spins that all had one S would have mean-field and Curie–Weiss temperatures (S + 1)/S times as large as these classical ones. But the model's moments differ in size, and if the real spins do too, no such factor holds.", "The remaining notes are on the crystal's structure and ground state.", "The magnetic order is undecided, since the lowest states are too close to rank with confidence.", "The gap depends on the order: in r²SCAN+U+rVV10 and on the same k-points, another state, with a net moment of 2.0 μB per formula unit, has a gap that is 0.10 eV narrower."]}, "run_times": {"this_property": ["r²SCAN+U+rVV10 single point, 99 runs (spin-polarised): from 19 s (19 atoms, 60 k-points) to 76 s (38 atoms, 30 k-points) on 16 vCPUs, summing to 77 min.", "UppASD, classical Heisenberg Monte Carlo temperature scan with the model's ground state (8 spins and 70 couplings per cell, supercells of some thousands of spins): 3.5 min on 16 vCPUs (AMD EPYC).", "Together these used 22 vCPU-hours."]}}